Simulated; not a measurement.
{"formula": "Ba3Cu2Zn2Sb4", "space_group": "P-3m1", "property": "band gap", "method": {"name": "HSE06, without phonons or spin–orbit coupling, but for the values that name the coupling", "program": "dft", "known_error": "In our tests HSE06 closed several narrow gaps, of up to 0.3 eV, and an optical one of 0.75 eV. A zero can also be false where the real crystal has a lower symmetry."}, "caution": "The crystal's structure or ground state is in some doubt; see the notes after the results.", "structure": {"cell": {"a": 4.566, "c": 17.454}, "sites": [["Ba", "1a", 0, 0, 0], ["Ba", "2c", 0, 0, 0.2725], ["Cu", "2d", "1/3", "2/3", 0.1371], ["Zn", "2d", "1/3", "2/3", 0.5608], ["Sb", "2d", "1/3", "2/3", 0.4011], ["Sb", "2d", "1/3", "2/3", 0.8639]], "relaxed_in": "r²SCAN+rVV10", "starting_structure": "a calculated one from the Alexandria database"}, "values": {"band_gap_eV": 0.0, "band_gap_with_spin_orbit_eV": 0.0}, "ground_state": {"method": "r²SCAN+rVV10", "program": "dft", "energy_above_hull_meV_per_atom": 28, "band_gap_eV": 0.0, "band_gap_with_spin_orbit_eV": 0.0, "magnetic_order": "none"}, "notes_on_the_results": {"notes": ["The valence and conduction bands overlap, by at least 0.04 eV.", "When HSE06 is made self-consistent with spin–orbit coupling, any gap is still under 0.05 eV.", "The remaining notes are on the crystal's structure and ground state.", "The ground state's bands, in r²SCAN+rVV10, touch or overlap only slightly, and that functional can close a real gap."]}, "run_times": {"this_property": ["HSE06 single point with band energies (11 atoms, 72 k-points, bands at 2 k-points): 40 s on 16 vCPUs (AMD EPYC).", "HSE06+SOC single point with band energies, 5 runs (11 atoms, 72 k-points): from 3.1 min (bands at 5 k-points) to 6.5 min (bands at 21 k-points) on 32 vCPUs (AMD EPYC), summing to 22 min.", "Together these used 12 vCPU-hours."]}}